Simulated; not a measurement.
{"formula": "Y3Ni7Si4", "space_group": "C2/m", "property": "electric field gradients and quadrupole couplings", "method": {"name": "r²SCAN", "program": "our DFT code", "known_error": "In our tests on 74 crystals, 83 quadrupole couplings of various elements lay typically 10% from the measured ones, and within 25% four times in five, though small ones can be far off."}, "notes": ["The gradients are for atoms at rest. Vzz is the tensor's principal value of largest size. A coupling is the size of eQVzz/h, for the isotope's tabulated quadrupole moment Q (Stone, IAEA, INDC(NDS)-0833, 2021). A site's number counts its element's sites in the structure's order.", "The gradient at Ni1, Ni2, Ni3 and Ni4 is less sure than the known error says. In our repeats of gradients over 0.3 × 10²¹ V/m² that passed our other checks, our DFT code's and VASP's sizes differed by over a quarter at 17 of 48 sites of Ni and 12 of 44 of Ir, against 4% of all others."], "caution": "Some of these results are doubtful; see the notes after them.", "values": {"sites": {"Y1": {"Vzz_1e21_V_per_m2": -5.94, "asymmetry": 0.45}, "Y2": {"Vzz_1e21_V_per_m2": 5.18, "asymmetry": 0.23}, "Ni1": {"Vzz_1e21_V_per_m2": -2.69, "asymmetry": 0.86, "Vzz_axis": "towards a neighbouring Si", "isotope": "61Ni", "quadrupole_coupling_size_MHz": 10.5, "highest_NQR_line_MHz": 5.88}, "Ni2": {"Vzz_1e21_V_per_m2": 1.91, "asymmetry": 0.6, "Vzz_axis": "at 81° to its shortest bond (to Si)", "isotope": "61Ni", "quadrupole_coupling_size_MHz": 7.47, "highest_NQR_line_MHz": 3.95}, "Ni3": {"Vzz_1e21_V_per_m2": -2.98, "asymmetry": 0.14, "Vzz_axis": "at 62° to its shortest bond (to Si)", "isotope": "61Ni", "quadrupole_coupling_size_MHz": 11.7, "highest_NQR_line_MHz": 5.85}, "Ni4": {"Vzz_1e21_V_per_m2": -2.78, "asymmetry": 0.94, "Vzz_axis": "at 42° to its shortest bond (to Si)", "isotope": "61Ni", "quadrupole_coupling_size_MHz": 10.9, "highest_NQR_line_MHz": 6.2}, "Si1": {"Vzz_1e21_V_per_m2": 1.44, "asymmetry": 0.03}, "Si2": {"Vzz_1e21_V_per_m2": 1.34, "asymmetry": 0.45}}}, "structure": {"cell": {"a": 14.691, "b": 3.84, "c": 8.985, "beta": 126.5}, "sites": [["Y", "2a", 0, 0, 0], ["Y", "4i", 0.3237, 0, 0.328], ["Ni", "2c", 0, 0, 0.5], ["Ni", "4i", 0.1645, 0, 0.4211], ["Ni", "4i", 0.3103, 0, 0.9729], ["Ni", "4i", 0.494, 0, 0.7233], ["Si", "4i", 0.1114, 0, 0.828], ["Si", "4i", 0.3358, 0, 0.7177]], "relaxed_in": "r²SCAN", "starting_structure": "a calculated one from the Alexandria database"}, "ground_state": {"method": "r²SCAN", "program": "our DFT code", "energy_above_hull_meV_per_atom": 64, "magnetic_order": "none"}, "notes_on_the_results": {"notes": ["By Löwdin's projections, Ni1's d orbitals hold 8.87 electrons, and dxy + dx²−y² − (dxz + dyz)/2 − dz² is +0.12, with z along the axis of Vzz; Ni3's d orbitals hold 8.87 electrons, and dxy + dx²−y² − (dxz + dyz)/2 − dz² is −0.01, with z along the axis of Vzz; Ni4's d orbitals hold 8.87 electrons, and dxy + dx²−y² − (dxz + dyz)/2 − dz² is −0.02, with z along the axis of Vzz. These counts move charge from anions to cations, so they compare only between sites with like neighbours, and to about 0.03 electron. A positive imbalance makes Vzz more positive, but uneven p orbitals, which aren't counted, often outweigh it.", "At Y1, Y2, Si1 and Si2, a coarser mesh of k-points may change the gradient by up to a quarter, or by 0.04 × 10²¹ V/m² where it is small.", "Where the asymmetry is near 1, Vzz's sign and axis say little."]}, "run_times": {"this_property": ["Our DFT code, r²SCAN single point with electric field gradients, 2 runs (14 atoms): 20 s (432 k-points) and 42 s (1,029 k-points) on 16 vCPUs (AMD EPYC).", "Our DFT code, r²SCAN single point (14 atoms, 432 k-points): 23 s on 16 vCPUs (AMD EPYC).", "Together these used 23 vCPU-minutes."]}}